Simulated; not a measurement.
{"formula": "La3Si2O8F", "space_group": "C2/c", "property": "spin–orbit splittings at the band edges", "method": {"name": "r²SCAN with spin–orbit coupling", "program": "dft", "known_error": "In our tests on 11 semiconductors with no atom heavier than tellurium, r²SCAN's split-off energies were typically 5% under the measured ones (in Carrier and Wei, arXiv:cond-mat/0403409), while its gaps are usually too narrow, and its spin splittings have had only one test against measurement (Sakano et al., arXiv:1205.3005)."}, "notes": ["The bands, and so the gap, were made self-consistent with spin–orbit coupling, with no atom moved.", "The crystal has an inversion, which with time reversal keeps every level twofold, so no band's spins are split.", "The remaining notes are on the crystal's structure and ground state.", "The gap in r²SCAN is typically 20 to 30% too narrow, by our tests."], "structure": {"cell": {"a": 13.659, "b": 6.514, "c": 8.976, "beta": 96.99}, "sites": [["La", "4e", 0, 0.1039, 0.25], ["La", "8f", 0.1722, 0.4005, 0.6785], ["Si", "8f", 0.1595, 0.046, 0.0237], ["O", "8f", 0.0763, 0.1318, 0.5392], ["O", "8f", 0.1422, 0.2355, 0.1349], ["O", "8f", 0.1526, 0.1022, 0.8469], ["O", "8f", 0.2328, 0.443, 0.4223], ["F", "4e", 0, 0.4911, 0.25]], "relaxed_in": "r²SCAN", "starting_structure": "a guess, made by putting other elements into another crystal's structure, and relaxing or resizing it with learned potentials"}, "values": {"r²SCAN_gap_without_the_coupling_eV": 5.27, "r²SCAN_gap_with_the_coupling_eV": 5.26, "valence_top_at": "Γ", "conduction_bottom_at": "Γ", "valence_spin_splitting_meV": 0, "valence_spin_splitting_coefficient_α_eV_Å": 0, "conduction_spin_splitting_meV": 0, "conduction_spin_splitting_coefficient_α_eV_Å": 0}, "ground_state": {"method": "r²SCAN", "program": "dft", "energy_above_hull_meV_per_atom": 0, "magnetic_order": "none"}, "notes_on_the_results": {"notes": ["Without the coupling, neither edge is a threefold level that lies clear of the other bands, so no split-off energy is given."]}, "run_times": {"this_property": ["r²SCAN+SOC single point with band energies (28 atoms, 30 k-points, with a search for the band edges over many further k-points): 41 s on 16 vCPUs (AMD EPYC)."]}}